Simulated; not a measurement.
{"formula": "V2O5", "space_group": "Pmmn", "property": "lattice thermal conductivity", "of": {"temperature_K": 600}, "method": {"name": "the phonons' Boltzmann equation with three-phonon, four-phonon and isotope scattering, and wave-like tunnelling between branches, on forces from r²SCAN+rVV10", "program": "The DFT code, phono3py 4.13 and FourPhonon 1.3, with our own scripts for the force constants", "known_error": "In our test of r²SCAN near 300 K on 7 crystals with such strongly damped phonons, it was typically a factor of 1.4 from the measured value, and mostly too low."}, "notes": ["The conductivity is a mean over directions, for the perfect lattice as it is at 0 K, whether or not that survives to this temperature.", "The force constants were fitted to the forces in 100 randomly displaced supercells, with Born charges found by perturbation theory with r²SCAN.", "The strongest bonds set the cubic forces' share, which says little of a loosely held atom.", "The carriers' medians are weighted by the heat that each mode carries, and that of the free path needn't be the product of the other two. These medians follow whichever modes still carry the heat, so more scattering can raise them.", "The carriers' speed along a direction is only its part that way, and the figures that name no direction are of the mean.", "Branches are counted from the lowest at each wavevector.", "The phonons' mesh has 715 wavevectors, and a listed mode's share of the heat is that of all its equivalent wavevectors together. The modes nearest Γ also stand for the longer waves that the mesh misses, so their shares, and those of the lowest frequencies, depend on the mesh. The four-phonon rates are sampled at random, so the lifetime and share of a mode that is scattered mostly that way can be far off.", "Tunnelling between branches is in the conductivity, and is left out of the shares of the heat and of the medians. Tunnelling isn't calculated again for any figure in grains, with one isotope or without four-phonon scattering.", "The grains' walls are taken to scatter every phonon.", "Wavevectors q are in the reciprocal axes of the conventional cell.", "The remaining notes are on the crystal's structure and ground state.", "A real form can lie above another if it is made at high pressure or temperature. DFT can also misrank two forms, as r²SCAN puts rutile above anatase, and hcp Co above bcc.", "In our tests on thirteen oxides of pentavalent V, the gap in r²SCAN was from 13% narrower than the measured one to 30% wider, and more often wider."], "caution": "Some of these results are doubtful; see the notes after them.", "values": {"conductivity_W_per_m_K": 3.6, "conductivity_by_axis_W_per_m_K": {"a": 5.4, "b": 3.4, "c": 2.1}, "isotopically_pure_conductivity_W_per_m_K": 3.6, "conductivity_in_100_nm_grains_W_per_m_K": 3.1, "lattice_thermal_diffusivity_mm2_per_s": 1.2, "isochoric_heat_capacity_MJ_per_m3_K": 3.01, "heat_carriers": {"median_free_path_nm": 5.0, "median_speed_km_per_s": 3.3, "median_lifetime_ps": 1.6, "percent_of_heat_capacity_that_carries_half_the_heat": 2.4}, "heat_carriers_along_the_best_direction": {"median_speed_km_per_s": 3.2, "median_lifetime_ps": 1.6, "percent_of_heat_capacity_that_carries_half_the_heat": 1.7}, "heat_carriers_along_the_worst_direction": {"median_speed_km_per_s": 2.1, "median_lifetime_ps": 1.0, "percent_of_heat_capacity_that_carries_half_the_heat": 2.0}, "frequency_below_which_heat_is_carried_cm-1": {"50%": 100, "90%": 607}, "percent_of_heat_by_frequency_cm-1": {"0 to 100": 50, "100 to 200": 24, "200 to 300": 3, "300 to 400": 7, "400 to 500": 3, "500 to 600": 2, "600 to 700": 2, "700 to 800": 4, "over 800": 5}, "percent_of_heat_by_branch": {"1": 13, "2": 17, "3": 16, "4": 6, "5": 8, "6": 5, "7 to 42": 34}, "modes_that_carry_the_most_heat": [{"branch": 3, "at": "q = (1/13, 0, 0)", "equivalent_wavevectors": 2, "frequency_cm-1": 63, "speed_km_per_s": 8.2, "lifetime_ps": 9.5, "percent_of_heat": 3.0}, {"branch": 2, "at": "q = (1/13, 0, 0)", "equivalent_wavevectors": 2, "frequency_cm-1": 27, "speed_km_per_s": 4.0, "lifetime_ps": 41, "percent_of_heat": 3.0}, {"branch": 1, "at": "q = (0, 1/5, 0)", "equivalent_wavevectors": 2, "frequency_cm-1": 21, "speed_km_per_s": 3.4, "lifetime_ps": 71, "percent_of_heat": 2.8}, {"branch": 3, "at": "q = (0, 1/5, 0)", "equivalent_wavevectors": 2, "frequency_cm-1": 46, "speed_km_per_s": 7.5, "lifetime_ps": 14, "percent_of_heat": 2.5}, {"branch": 3, "at": "q = (1/13, 0, 1/11)", "equivalent_wavevectors": 4, "frequency_cm-1": 69, "speed_km_per_s": 7.6, "lifetime_ps": 5.5, "percent_of_heat": 2.4}, {"branch": 5, "at": "q = (1/13, 1/5, 1/11)", "equivalent_wavevectors": 8, "frequency_cm-1": 84, "speed_km_per_s": 5.5, "lifetime_ps": 3.6, "percent_of_heat": 1.4}, {"branch": 2, "at": "q = (0, 1/5, 1/11)", "equivalent_wavevectors": 4, "frequency_cm-1": 31, "speed_km_per_s": 3.3, "lifetime_ps": 15, "percent_of_heat": 1.2}, {"branch": 2, "at": "q = (1/13, 0, 1/11)", "equivalent_wavevectors": 4, "frequency_cm-1": 37, "speed_km_per_s": 3.7, "lifetime_ps": 10, "percent_of_heat": 1.1}], "heat_capacity_weighted_anharmonic_linewidth_percent_of_frequency": 5.5, "cubic_forces_at_classical_thermal_displacements_percent_of_harmonic": 22, "four_phonon_percent_of_heat_carrying_phonons_scattering": 22, "tunnelling_percent_of_conductivity": 17}, "structure": {"origin_choice": 2, "cell": {"a": 3.535, "b": 11.564, "c": 4.222}, "sites": [["V", "4e", 0.25, 0.1018, 0.1118], ["O", "2a", 0.25, 0.25, 1.0064], ["O", "4e", 0.25, 0.1032, 0.4852], ["O", "4e", 0.25, 0.5687, 0.9962]], "relaxed_in": "r²SCAN+rVV10", "starting_structure": "a calculated one from the Materials Project"}, "ground_state": {"method": "r²SCAN+rVV10", "program": "dft", "energy_above_hull_meV_per_atom": 13, "magnetic_order": "none"}, "notes_on_the_results": {"notes": ["The conductivity would be 33% higher without four-phonon scattering, and 1% lower in the relaxation-time approximation.", "Our own correction for the longest sound waves, which phono3py's mesh samples poorly, gives 8% of the conductivity.", "At 600 K its phonons are strongly damped. Heat then also shifts their frequencies, which is left out, and can change the value by a third or more.", "A separate calculation of its harmonic spectrum, by frozen waves, found no imaginary mode at its own wavevectors.", "The remaining notes are on the crystal's structure and ground state.", "The crystal's relaxation moved far from the starting structure.", "The crystal lies 13 meV per atom above another structure of this formula, one from our own calculations in space group P4/n."]}, "run_times": {"this_property": ["Drawing of randomly displaced supercells: 2 s on 4 vCPUs (Intel Xeon).", "r²SCAN+rVV10 single point, 78 runs: from 6 s (70 atoms, 3 k-points) to 16 s (42 atoms, 24 k-points) on 16 vCPUs (AMD EPYC), summing to 12 min.", "r²SCAN+rVV10 single point, 26 runs: from 11 s (42 atoms, 4 k-points) to 19 s (42 atoms, 8 k-points) on 4 vCPUs (AMD EPYC), summing to 6.5 min.", "r²SCAN DFPT permittivity and Born charges with their ground state (14 atoms, 100 k-points, further k-points of its own for the field's response): 14 s on 16 vCPUs (AMD EPYC).", "phono3py and FourPhonon, phonon Boltzmann transport with three-phonon scattering and randomly sampled four-phonon processes, after a fit of force constants to given forces (14 atoms, 715 three-phonon q-points): 4.1 min on 16 vCPUs (Intel Xeon).", "Together these used 4.8 vCPU-hours."]}}